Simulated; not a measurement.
{"formula": "CaAl2C2", "space_group": "P-3m1", "property": "band gap under pressure", "method": {"name": "r²SCAN, from cells of slightly less and more volume with the shape and atoms relaxed, at 0 K", "program": "dft", "known_error": "In our tests of r²SCAN on nine mostly stiff crystals without moments, the gap's dE/d ln V was on average 1.0 eV from the measured one and its dE/dP 7 meV per GPa, though a soft crystal's error per GPa can be many times that."}, "notes": ["The remaining notes are on the crystal's structure and ground state.", "The gap in r²SCAN is typically 20 to 30% too narrow, by our tests."], "caution": "Some of these results are doubtful; see the notes after them.", "values": {"gap_slope_with_pressure_meV_per_GPa": 3.0, "gap_slope_with_log_volume_eV": -0.4, "least_direct_gap_slope_with_log_volume_eV": -1.15, "hydrostatic_bulk_modulus_GPa": 132}, "structure": {"cell": {"a": 3.461, "c": 6.248}, "sites": [["Ca", "1a", 0, 0, 0], ["Al", "2d", "1/3", "2/3", 0.3651], ["C", "2d", "1/3", "2/3", 0.7108]], "relaxed_in": "r²SCAN", "starting_structure": "a calculated one from the Open Quantum Materials Database"}, "ground_state": {"method": "r²SCAN", "program": "dft", "energy_above_hull_meV_per_atom": 0, "band_gap_eV": 1.12, "magnetic_order": "none"}, "notes_on_the_results": {"notes": ["With 2% less and more volume (steps of 0.02 in ln V), and the shape and atoms relaxed, the pressure changes by +2.74 and −2.53 GPa, which is a bulk modulus of 132 GPa. Each 1% of volume changes a by 0.30% and c by 0.39%.", "The r²SCAN gap changes by +7 meV when squeezed and by −8 meV when stretched, so dE/d ln V is −0.40 eV and dE/dP is 3.0 meV per GPa.", "The least direct gap changes by +22 meV when squeezed and by −24 meV when stretched, so its dE/d ln V is −1.15 eV and its dE/dP is 8.7 meV per GPa.", "A slope of under 1 eV in the volume is within the method's error, so even its sign is unsure."]}, "run_times": {"this_property": ["r²SCAN relaxation in a fixed cell, 5 runs (5 atoms, 726 k-points): from 6 s (1 step) to 12 s (4 steps) on 4 vCPUs (AMD EPYC), summing to 45 s.", "r²SCAN single point with band energies, 3 runs (5 atoms, 196 k-points, bands at 70 k-points): 5 to 6 s each on 4 vCPUs (AMD EPYC), summing to 17 s.", "Together these used 4.1 vCPU-minutes."]}}